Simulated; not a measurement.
{"formula": "Hf7Sb2As2", "space_group": "Imm2", "property": "Mössbauer parameters", "of": {"nucleus": "121Sb"}, "method": {"name": "r²SCAN", "program": "dft", "known_error": "In our tests its isomer shifts missed 16 measured ones by 0.5 mm/s on average, and its quadrupole couplings missed 83 measured ones of various elements, three of them Sb's, by 10% in the median."}, "notes": ["The parameters are for atoms at rest. Velocities are for the γ ray of 37.13 keV. The coupling is eQVzz, for the ground level's tabulated quadrupole moment Q of −543 mb (Stone, IAEA, INDC(NDS)-0833, 2021). A site's number counts its element's sites in the structure's order.", "The isomer shift is against InSb, from the density at the nucleus by a straight line that is fitted to the measured shifts of 16 sites. In our tests that line put InSb itself at +0.47 mm/s, and not at zero. How well it ranks similar crystals hasn't been tested.", "Spin–orbit coupling is left out, which can move the gradients at and beside Hf and Sb. In our tests it moved some heavy elements' by next to nothing, and Bi's in Bi₂Se₃ by over half.", "Where the asymmetry is near 1, the signs and Vzz's axis say little."], "structure": {"cell": {"a": 3.655, "b": 14.762, "c": 8.522}, "sites": [["Hf", "2a", 0, 0, 0], ["Hf", "4d", 0, 0.1242, 0.411], ["Hf", "4d", 0, 0.3241, 0.6203], ["Hf", "4d", 0, 0.3446, 0.2295], ["Sb", "2a", 0, 0, 0.6677], ["Sb", "2b", 0, 0.5, 0.7683], ["As", "4d", 0, 0.2421, 0.92]], "relaxed_in": "r²SCAN", "starting_structure": "a calculated one from the Alexandria database"}, "values": {"sites": {"Sb1": {"isomer_shift_mm_per_s": 1.87, "quadrupole_coupling_mm_per_s": 4.5, "Vzz_1e21_V_per_m2": -10.3, "asymmetry": 0.03, "Vzz_axis": "along c (towards a neighbouring Hf)"}, "Sb2": {"isomer_shift_mm_per_s": 2.3, "quadrupole_coupling_mm_per_s": -0.99, "Vzz_1e21_V_per_m2": 2.26, "asymmetry": 0.86, "Vzz_axis": "along b"}}, "mean_isomer_shift_mm_per_s": 2.09}, "ground_state": {"method": "r²SCAN", "program": "dft", "energy_above_hull_meV_per_atom": 67, "magnetic_order": "none"}, "notes_on_the_results": {"notes": ["By Löwdin's projections, Sb1's valence shell holds 1.46 s and 3.71 p electrons, of which the p orbital along the axis of Vzz holds 1.27 electrons, and the two across it 1.22 each on average; Sb2's valence shell holds 1.39 s and 3.67 p electrons, of which the p orbital along the axis of Vzz holds 1.22 electrons, and the two across it 1.23 each on average. These counts move charge from anions to cations, so they compare only between sites with like neighbours, and to about 0.03 electron. In our tests an imbalance of under 0.2 electron followed the gradient poorly. In a few test crystals an s electron was worth about −19 mm/s of shift, and a p electron +1."]}, "run_times": {"this_property": ["r²SCAN single point with electric field gradients, 2 runs (11 atoms): 40 s (480 k-points) and 61 s (960 k-points) on 16 vCPUs (Intel Xeon).", "r²SCAN single point (11 atoms, 480 k-points): 62 s on 16 vCPUs (Intel Xeon).", "Together these used 43 vCPU-minutes."]}}